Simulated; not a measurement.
{"formula": "Cu4AgAu3", "space_group": "I4/mmm", "property": "orbital make-up of the electronic states", "method": {"name": "r²SCAN, with Löwdin's projections of the states", "program": "our DFT code", "known_error": "In our tests on 61 crystals, our DFT code and VASP agreed within 0.05 eV on a centre and 1 point on a share nine times in ten, but another choice of orbitals often changes a share by 10 to 60% of itself, and typically moves a centre by 0.1 eV, or by 0.3 for an early metal's d and 0.7 for a metal's p."}, "notes": ["Our DFT code projects the states on free atoms' orbitals, made orthogonal by Löwdin's method, and our own script averages over energy, so counts and shares are approximate.", "A shell's centre is the mean energy of the middle 80% of its filled states, over all its element's atoms, and its marks are the means around their 10% and 90% points. Its count includes its share of the bonds, so a formally empty shell has one too.", "Energies are from the Fermi level, and states are counted down to −12 eV. A shell may have gaps between its marks, so its centre is a mean and needn't be a level. Weight in a distant band can pull a mark far out, and the centre too.", "Densities of states are of both spins, and are converged to about 5%, except beside narrow peaks and in dips. Those at the Fermi level are averaged over about 0.1 eV, so beside a steep edge they take in its tail.", "These states are calculated without spin–orbit coupling, which would split Au 5d."], "caution": "Some of these results are doubtful; see the notes after them.", "structure": {"cell": {"a": 4.045, "c": 14.166}, "sites": [["Cu", "8g", 0, 0.5, 0.1251], ["Ag", "2a", 0, 0, 0], ["Au", "2b", 0, 0, 0.5], ["Au", "4e", 0, 0, 0.2497]], "relaxed_in": "r²SCAN", "starting_structure": "a calculated one from the Alexandria database"}, "values": {"filled_shells": {"Cu 3d": {"electrons_per_atom": 9.8, "centre_eV": -2.53, "lower_mark_eV": -4.4, "upper_mark_eV": -1.8}, "Ag 4d": {"electrons_per_atom": 9.8, "centre_eV": -5.12, "lower_mark_eV": -6.4, "upper_mark_eV": -3.0}, "Au 5d": {"electrons_per_atom": 9.8, "centre_eV": -4.89, "lower_mark_eV": -6.5, "upper_mark_eV": -2.4}}, "states_at_the_fermi_level_per_eV_per_atom": 0.28, "mean_states_per_eV_per_atom_in_ranges_from_the_fermi_level": {"−1.5 to 0 eV": 0.3, "−0.3 to 0 eV": 0.29, "0 to 0.3 eV": 0.28, "0 to 1.5 eV": 0.26}, "shares_at_the_fermi_level_percent": {"Cu 3d": 17, "Au 5d": 12, "Ag 4d": 2, "the rest": 69}, "states_at_the_fermi_level_per_eV_per_atom_of_its_element": {"Cu 3d": 0.095, "Ag 4d": 0.053, "Au 5d": 0.091}}, "ground_state": {"method": "r²SCAN", "program": "our DFT code", "energy_above_hull_meV_per_atom": 32, "magnetic_order": "none"}, "notes_on_the_results": {"notes": ["Within 1.5 eV of the Fermi level the density of states, per eV and atom and averaged over about 0.1 eV, is highest (0.55) at the lower end of that range. Within 1.5 eV of the Fermi level it is lowest (0.23) at +1.40 eV.", "The rest of the states lies in shells that aren't named, such as most elements' outer s, or in no orbital, as between the atoms. At the Fermi level it is so large that the named shells are a poor description. Most metals' empty p shells aren't projected on, so their neighbours' counts and shares take in part of that weight."]}, "run_times": {"this_property": ["Our DFT code, r²SCAN single point with density of states (8 atoms, 9×9×9 k-mesh, 17×17×17 k-mesh for the density of states): 23 s on 16 vCPUs (AMD EPYC)."]}}